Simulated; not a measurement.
{"formula": "LaAu5Ge2", "space_group": "Immm", "property": "electric field gradients and quadrupole couplings", "method": {"name": "r²SCAN", "program": "dft", "known_error": "These runs use's own PAW data, which differ from the ground state's."}, "notes": ["The gradients are for atoms at rest. Vzz is the tensor's principal value of largest size. A coupling is the size of eQVzz/h, for the isotope's tabulated quadrupole moment Q (Stone, IAEA, INDC(NDS)-0833, 2021). A site's number counts its element's sites in the structure's order.", "Spin–orbit coupling is left out, which can move the gradients at and beside Au. In our tests it moved some heavy elements' by next to nothing, and Bi's in Bi₂Se₃ by over half."], "caution": "Some of these results are doubtful; see the notes after them.", "values": {"sites": {"La": {"Vzz_1e21_V_per_m2": 5.64, "asymmetry": 0.49, "isotope": "139La", "quadrupole_coupling_size_MHz": 28.1, "highest_NQR_line_MHz": 5.86}, "Au1": {"Vzz_1e21_V_per_m2": 21.3, "asymmetry": 0.51, "Vzz_axis": "along b", "isotope": "197Au", "quadrupole_coupling_size_MHz": 282, "highest_NQR_line_MHz": 147}, "Au2": {"Vzz_1e21_V_per_m2": -12.5, "asymmetry": 0.42, "Vzz_axis": "at 22° to its shortest bond (to Ge)", "isotope": "197Au", "quadrupole_coupling_size_MHz": 166, "highest_NQR_line_MHz": 85.3}, "Ge": {"Vzz_1e21_V_per_m2": 5.37, "asymmetry": 0.7, "isotope": "73Ge", "quadrupole_coupling_size_MHz": 25.5, "highest_NQR_line_MHz": 4.07}}}, "structure": {"cell": {"a": 4.378, "b": 7.249, "c": 10.224}, "sites": [["La", "2a", 0, 0, 0], ["Au", "2d", 0.5, 0, 0.5], ["Au", "8l", 0, 0.1965, 0.3605], ["Ge", "4j", 0.5, 0, 0.251]], "relaxed_in": "r²SCAN", "starting_structure": "a calculated one from the Alexandria database"}, "ground_state": {"method": "r²SCAN", "program": "dft", "energy_above_hull_meV_per_atom": 48, "magnetic_order": "none"}, "notes_on_the_results": {"notes": ["By Löwdin's projections in the DFT code, Au1's d orbitals hold 9.68 electrons, and dxy + dx²−y² − (dxz + dyz)/2 − dz² is −0.06, with z along the axis of Vzz; Au2's d orbitals hold 9.65 electrons, and dxy + dx²−y² − (dxz + dyz)/2 − dz² is +0.07, with z along the axis of Vzz. These counts move charge from anions to cations, so they compare only between sites with like neighbours, and to about 0.03 electron. A positive imbalance makes Vzz more positive, but uneven p orbitals, which aren't counted, often outweigh it.", "The gradient at Au1 and Au2 is less sure than the known error says. Those of linear gold(I) were 11 to 38% too small, and those of square-planar gold(III) up to 1.9 mm/s off, most of all where the measured one is near zero.", "At La and Ge, a coarser mesh of k-points may change the gradient by up to a quarter, or by 0.04 × 10²¹ V/m² where it is small."]}, "run_times": {"this_property": ["r²SCAN single point with electric field gradients (8 atoms, 2,400 k-points): 94 s on 4 vCPUs (Intel Xeon).", "r²SCAN single point with electric field gradients on a coarser k-mesh as a check (8 atoms, 1,215 k-points): 2.3 min on 4 vCPUs (Intel Xeon).", "r²SCAN single point (8 atoms, 576 k-points): 32 s on 4 vCPUs (AMD EPYC).", "Together these used 18 vCPU-minutes."]}}